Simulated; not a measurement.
{"formula": "Co(AsF3)2(AsF6)2", "space_group": "P2_1/c", "property": "dielectric response", "method": {"name": "r²SCAN+U+rVV10 (U = 2.3 eV on Co) finite displacements for the vibrations and the Born charges, by forces and Berry phases, and HSE06 perturbation theory for the electronic permittivity, at 0 K, in its magnetic order", "program": "dft", "known_error": "In our tests of this method on magnetic insulators in which HSE06 gave a value, most of them with a U, the electronic permittivity was typically 5% from the measured one (12 crystals, whose mean errors reached 10%), and the static one typically 7% (15, many measured at room temperature, whose mean errors reached 21%), but no tested crystal was made of layers or chains."}, "notes": ["Perturbation theory here doesn't take r²SCAN with spin, so the electronic permittivity is HSE06's, on the same structure.", "The indices and the reflectance, at normal incidence, hold well below the gap and above the vibrations, and the polarisability is by Clausius and Mossotti's relation. A single permittivity is a mean over directions, and the single index and the reflectance follow from the mean electronic permittivity. The principal indices are listed lowest first, and the birefringence is their spread.", "Tensors have x along a and y in the plane of a and b, and a Born tensor is that of the atom at its site's listed position, with a row for each direction of the field. An element's sites are numbered in the structure's order.", "The listed frequencies are harmonic, at Γ and transverse, with each degenerate set given once. Stability away from Γ wasn't calculated.", "The remaining notes are on the crystal's structure and ground state.", "In our tests on five chlorides and bromides, the gap in r²SCAN with a U was up to 1.5 eV too narrow. We have tested no fluoride, whose gap may be several eV too narrow.", "r²SCAN+U+rVV10 can choose the wrong magnetic order, or give one to a crystal that really has none."], "caution": "The crystal's structure or ground state is in some doubt; see the notes after the results.", "structure": {"cell": {"a": 7.111, "b": 12.17, "c": 9.783, "beta": 133.21}, "sites": [["Co", "2a", 0, 0, 0], ["As", "2b", 0.5, 0, 0], ["As", "2d", 0.5, 0, 0.5], ["As", "4e", 0.0831, 0.2083, 0.5542], ["F", "4e", 0.0239, 0.1581, 0.9465], ["F", "4e", 0.0552, 0.7499, 0.3641], ["F", "4e", 0.2039, 0.0392, 0.2714], ["F", "4e", 0.2143, 0.0447, 0.7843], ["F", "4e", 0.3283, 0.5437, 0.5632], ["F", "4e", 0.3283, 0.5432, 0.0553], ["F", "4e", 0.3889, 0.2464, 0.7536], ["F", "4e", 0.4549, 0.6265, 0.4059], ["F", "4e", 0.4805, 0.6288, 0.92]], "relaxed_in": "r²SCAN+U+rVV10 (U = 2.3 eV on Co)", "starting_structure": "a calculated one from the Materials Project"}, "values": {"static_permittivity": 4.59, "electronic_permittivity": 2.13, "ionic_permittivity": 2.46, "refractive_index": 1.46, "principal_refractive_indices": [1.455, 1.46, 1.462], "birefringence": 0.006, "reflectance_below_the_gap": 0.035, "electronic_polarisability_Å3_per_formula_unit": 20.1, "static_permittivity_tensor": [[4.5, 0, 0.29], [0, 4.76, 0], [0.29, 0, 4.51]], "electronic_permittivity_tensor": [[2.13, 0, 0], [0, 2.14, 0], [0, 0, 2.12]], "born_charges_e": [{"site": "Co", "mean": 2.33, "tensor": [[2.33, -0.09, 0.22], [0.26, 2.37, -0.1], [0.01, 0.39, 2.31]]}, {"site": "As1", "mean": 4.1, "tensor": [[4.56, 0.26, -0.29], [-0.27, 3.72, -0.47], [0.08, -0.14, 4.02]]}, {"site": "As2", "mean": 4.07, "tensor": [[3.9, -0.16, -0.13], [0.02, 3.69, 0.03], [0.3, -0.31, 4.61]]}, {"site": "As3", "mean": 2.71, "tensor": [[2.6, 0.06, 0.05], [0.12, 3.0, -0.42], [-0.04, -0.33, 2.52]]}, {"site": "F1", "mean": -1.05, "tensor": [[-0.45, 0.11, 0.07], [0, -2.1, -0.28], [0.06, -0.65, -0.6]]}, {"site": "F2", "mean": -0.76, "tensor": [[-1.22, 0.4, 0.42], [0.11, -0.54, -0.07], [0.25, -0.13, -0.52]]}, {"site": "F3", "mean": -1.01, "tensor": [[-0.62, 0.06, -0.15], [0.03, -0.6, 0.08], [-0.18, 0.1, -1.81]]}, {"site": "F4", "mean": -0.93, "tensor": [[-0.7, 0.01, -0.09], [0.07, -0.84, 0.48], [-0.14, 0.35, -1.26]]}, {"site": "F5", "mean": -1.01, "tensor": [[-1.79, 0.11, 0.1], [0.09, -0.61, -0.09], [0.08, -0.05, -0.62]]}, {"site": "F6", "mean": -0.84, "tensor": [[-1.16, 0.17, 0.12], [0.2, -0.69, -0.01], [0.07, -0.04, -0.68]]}, {"site": "F7", "mean": -0.74, "tensor": [[-0.64, -0.21, -0.52], [-0.02, -0.53, -0.08], [-0.33, -0.3, -1.06]]}, {"site": "F8", "mean": -0.78, "tensor": [[-0.67, -0.07, 0.05], [-0.13, -0.97, 0.15], [0.01, 0.17, -0.71]]}, {"site": "F9", "mean": -0.82, "tensor": [[-0.73, -0.19, 0.06], [-0.17, -1.02, 0.16], [0.03, 0.13, -0.71]]}], "infrared_active_frequencies_cm-1": [34, 40, 51, 53, 54, 60, 68, 69, 73, 76, 79, 81, 87, 88, 93, 98, 99, 117, 120, 120, 132, 189, 189, 197, 198, 218, 219, 225, 227, 241, 241, 244, 247, 259, 260, 269, 270, 296, 299, 299, 301, 311, 312, 348, 348, 366, 367, 372, 377, 382, 384, 385, 387, 430, 430, 435, 443, 514, 518, 584, 584, 593, 594, 672, 684, 690, 690, 718, 721, 721, 727, 742, 742, 758, 775], "permittivity_that_each_adds": [0.0, 0.03, 0.03, 0.06, 0.03, 0.04, 0.04, 0.2, 0.05, 0.02, 0.08, 0.07, 0.08, 0.0, 0.2, 0.02, 0.0, 0.05, 0.0, 0.03, 0.04, 0.16, 0.0, 0.0, 0.11, 0.0, 0.0, 0.01, 0.0, 0.0, 0.0, 0.01, 0.0, 0.02, 0.0, 0.03, 0.02, 0.0, 0.06, 0.01, 0.04, 0.01, 0.01, 0.06, 0.05, 0.03, 0.04, 0.02, 0.07, 0.01, 0.02, 0.0, 0.01, 0.01, 0.01, 0.03, 0.01, 0.04, 0.11, 0.0, 0.07, 0.0, 0.07, 0.05, 0.0, 0.03, 0.0, 0.02, 0.02, 0.02, 0.01, 0.02, 0.0, 0.01, 0.0], "other_optical_frequencies_cm-1": [48, 52, 53, 57, 63, 63, 75, 78, 90, 90, 93, 94, 96, 97, 107, 109, 116, 117, 145, 147, 165, 169, 212, 223, 262, 266, 282, 287, 326, 329, 339, 340, 347, 350, 368, 370, 371, 371, 378, 378, 382, 382, 491, 518, 519, 532, 583, 587, 597, 601, 602, 607, 672, 682, 683, 684, 685, 688, 720, 732], "highest_polar_longitudinal_frequency_cm-1": 780}, "ground_state": {"method": "r²SCAN+U+rVV10", "program": "dft", "energy_above_hull_meV_per_atom": 0, "magnetic_order": "ferromagnetic", "kind_of_order_is_decided_in_this_method": false}, "notes_on_the_results": {"notes": ["Light that passes straight through the layers has indices of 1.455 and 1.460, which differ by 0.005.", "For a field straight across the layers the static permittivity is 4.76. Of the 2.46 that the ions add to the mean permittivity, 0.20 comes from the vibration at 69 cm⁻¹ (kinetic energy 49% F and 49% As) and 0.20 from that at 93 cm⁻¹ (51% F, 37% As and 12% Co). The polar vibrations' mean frequency, weighted by what each adds and taken over inverse squares, is 112 cm⁻¹. That leaves out those under 53 cm⁻¹, which together add only 0.07.", "The lowest optical vibration's kinetic energy is 55% F, 33% As and 12% Co, and the highest one's 67% F and 33% As.", "The structure's symmetry forbids piezoelectricity.", "For comparison, the crystal was relaxed again and calculated wholly in PBEsol, with a U of 3.32 eV on Co, without dispersion forces. Its volume there is 12.6% larger. Its gap on the k-mesh is then 3.52 eV. That gives a mean electronic permittivity of 2.16 and a static one of 5.00, with the lowest vibration at 20 cm⁻¹. That relaxation, and any run in PBEsol with phonons or Berry phases, count in this record's times, but not in its values.", "The remaining notes are on the crystal's structure and ground state.", "The magnetic order is undecided, since the lowest states are too close to rank with confidence. The spins lie 7.1 Å or more apart and hardly couple, so they would be paramagnetic at all but the lowest temperatures."]}, "run_times": {"this_property": ["r²SCAN+U+rVV10 finite-difference Γ-point phonons with their ground state (46 atoms, 16 k-points, spin-polarised): 30 min on 16 vCPUs (AMD EPYC).", "r²SCAN+U+rVV10 single point with Berry-phase polarisation, 70 runs (46 atoms, 32 k-points, spin-polarised): 62 to 99 s each on 16 vCPUs, summing to 88 min.", "HSE06 single point (46 atoms, 4 k-points, spin-polarised): 8.8 min on 16 vCPUs (AMD EPYC).", "HSE06 DFPT permittivity and Born charges with their ground state (46 atoms, 4 k-points, further k-points of its own for the field's response, spin-polarised): 8.7 min on 32 vCPUs (AMD EPYC).", "PBEsol+U single point, 2 runs (46 atoms, 16 k-points, spin-polarised): 17 to 25 s each on 16 vCPUs (AMD EPYC).", "PBEsol+U search for the lowest filling of the orbitals (46 atoms, 4 k-points, spin-polarised, light settings): 3.3 min on 4 vCPUs (AMD EPYC).", "PBEsol+U relaxation, 3 runs (46 atoms, spin-polarised): from 28 s (18 k-points, 2 steps) to 69 s (16 k-points, 10 steps) on 16 vCPUs (AMD EPYC), summing to 2.5 min.", "PBEsol+U single point with band energies, 2 runs (46 atoms, 60 k-points, spin-polarised): 52 s (bands at 10 k-points) and 84 s (bands at 68 k-points) on 16 vCPUs (AMD EPYC).", "PBEsol+U DFPT Γ-point phonons, permittivity and Born charges with their ground state (46 atoms, 18 k-points, further k-points of its own for the field's response, spin-polarised): 29 min on 16 vCPUs (AMD EPYC).", "Together these used 48 vCPU-hours."]}}